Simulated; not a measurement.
{"formula": "Ca2GeSiN4", "space_group": "I-4", "property": "point defect", "of": {"defect": "Al on Si's site"}, "method": {"name": "r²SCAN supercell at one k-point, searched from several starting structures in PBEsol, corrected for its size, and set against HSE06's band edges", "program": "VASP 6.6.1, with our DFT code for the band edges and the permittivity, and pydefect 0.10.1 for the correction", "known_error": "Twenty-four acceptors' levels were 0.26 eV from measured ones on average, and mostly too deep, and localised holes were up to 0.8 eV too deep; formation energies were 0.5 eV off for Schottky and Frenkel pairs, nearly all in halides, and a like calculation of neutral oxygen vacancies was 0.8 eV off."}, "notes": ["Charges from +3 to −1 were calculated, in a supercell of 64 atoms whose images lie 10.3 Å apart. There, at one mean-value k-point, away from Γ, VASP relaxed 15 defect structures with PBEsol, and then, with r²SCAN, the best at each charge that the defect held. A relaxation stops, often at its first step in the second functional, once it is predicted to gain under 4 meV more in the first or 8 meV in the second, and that gain is counted. One that runs out of steps may have up to 50 meV left. The size correction (after Kumagai and Oba) uses a static permittivity of 11 to 21 by axis.", "The remaining notes are on the crystal's structure and ground state.", "The gap in r²SCAN is typically 20 to 30% too narrow, by our tests."], "caution": "Some of these results are doubtful; see the notes after them.", "structure": {"cell": {"a": 5.327, "c": 7.068}, "sites": [["Ca", "2a", 0, 0, 0], ["Ca", "2c", 0, 0.5, 0.25], ["Ge", "2b", 0, 0, 0.5], ["Si", "2d", 0, 0.5, 0.75], ["N", "8g", 0.1591, 0.2599, 0.6295]], "relaxed_in": "r²SCAN", "starting_structure": "a calculated one from the Open Quantum Materials Database"}, "values": {"host_band_gap_eV": 5.01, "stable_charges": null, "transition_levels": [{"charges": "+2/+1", "above_valence_band_eV": null, "below_conduction_band_eV": null}, {"charges": "+1/0", "above_valence_band_eV": null, "below_conduction_band_eV": null}, {"charges": "0/-1", "above_valence_band_eV": 0.84, "below_conduction_band_eV": 4.16, "kind": "hole localised at the defect"}], "formation_energy_with_fermi_level_at_valence_band_top_eV": {"+3": 1.62, "+2": 1.45, "+1": null, "0": 2.13, "-1": 2.97}, "formation_energy_with_fermi_level_in_mid_gap_eV": 0.47, "growth_for_these_energies": {"chemical_potentials_from_elements_at_0_K_eV": {"Al": -2.58, "Si": -2.6}, "in_equilibrium_with": ["the phases into which the crystal would decompose, in its place", "solid CaSiN₂ from our own calculations", "solid CaGeN₂ from our own calculations", "solid CaGe₂ from the Materials Project", "solid Ca₂GeN₂ from the Materials Project", "solid CaAlSiN₃ (structure by analogy)"]}, "unpaired_electrons": {"+2": 1, "+1": 0, "0": 1, "-1": 0}}, "ground_state": {"method": "r²SCAN", "program": "our DFT code", "energy_above_hull_meV_per_atom": 16, "magnetic_order": "none"}, "notes_on_the_results": {"notes": ["Aligned by the mean electrostatic potential, HSE06's valence-band top lies 0.56 eV below r²SCAN's, and its conduction-band bottom 0.11 eV above r²SCAN's, whose gap is 4.34 eV with the supercell's settings. Unless it is said below, a deep level stays put while those edges move, so its depth changes by that edge's shift.", "The charges' crossing (+2/−1) lies 0.51 eV above the valence-band top. At the level (0/−1) the hole is localised on and around one N (one with 1 Al, 3 Ca and 1 Ge neighbours). Its energy is taken from the orbital that it empties, in the distorted cell with that orbital filled, since r²SCAN would spread it out, and moves with the valence-band top from r²SCAN to HSE06. In our tests holes that spread this far over their neighbours came out 0.2 to 0.3 eV too deep in a cell of the usual size.", "At a charge of −1, it has 4 N at 1.87 Å, where Si had 4 N at 1.76 Å. At a charge of +2, with one unpaired electron and 84% of the atoms' spin on two N, it has 4 N at 1.77 to 1.89 Å, where Si had 4 N at 1.76 Å, and lies 0.4 Å off the site, and 2 N atoms have moved 0.7 to 0.8 Å off their sites, and two N have formed a bond of 1.42 Å. At a charge of 0 the defect has the localised hole. 28% of its orbital is on one N, with 40% in all on two more N nearby. The first N's bond to Ge, of 1.85 Å, lengthens by 0.03 Å, its bond to Al, of 1.86 Å, lengthens by 0.04 Å, and its 3 bonds to Ca, of 2.33 to 2.86 Å, change by between −0.01 and +0.18 Å.", "By these energies the crystal can't form from N₂ at 1000 K and 1 bar (−1.03 eV for N), so, of the growths that its competing phases allow, the one that needs the least of that gas is taken, whether or not it is the best. These energies put the crystal 15 meV per atom above its competing phases of other formulas, which is within the functional's error, so it is taken as level with them, which narrows the chemical potentials' range or fixes them.", "The following capture's numbers are only for information, and aren't settled, since the carrier is loosely trapped, and in GaN such a one's emission came out 0.8 eV too low. At a charge of 0 the defect can capture an electron from the conduction-band bottom, which frees 4.16 eV. The atoms then move, by 2.0 amu^½ Å in mass-weighted distance, and give 0.58 eV to phonons, so the emission peaks at 3.59 eV. Of that relaxation, 0.25 eV is the correction for the cell's size, mostly for the ions' polarisation beyond it. The motion and its forces are only those within the cell. By the forces that set off that motion, the phonons' mean energy is 63 meV, and so the Huang–Rhys factor is 9.1. That makes the band 0.45 eV wide at half its height in the cold, and 0.49 eV at 300 K. The two states' parabolas cross 5.6 eV up, which is the classical barrier to capture without light. Any error in HSE06's gap passes into these energies.", "The closed shell at a charge of +1 came out unstable beside a stable open one, from whose structure it wasn't started. So a lower form or spin of it may have been missed, and its energy and levels aren't settled. By this method a hole also traps itself in the perfect crystal, by perhaps 0.23 eV, so no more than the rest of its depth binds it to the defect.", "These numbers aren't settled, and are only for information. The charges that came out stable are +2, 0 and −1. With the Fermi level at the valence-band top, the formation energy came out at 2.22 eV at a charge of +1. Counted from the valence-band top, the runs put the level (+2/0) at 0.34 eV.", "With the Fermi level less than 2.04 eV below the conduction-band bottom its energy is below zero, so it would form until it had pushed the Fermi level back.", "Its structure at a charge of +1 isn't described here, and may differ by bonds that are broken or made. Only the nearest neighbours are listed, so longer bonds may be left out. HSE06 often makes so wide a gap too narrow, by a few tenths of an eV or, in the widest, by over 2 eV, so levels may lie further from one edge or both than is given, and one just inside the true gap may be missed. The edges' error also passes into the formation energies of charged states, and of those with a shallow or localised carrier.", "The remaining notes are on the crystal's structure and ground state.", "The crystal lies 16 meV per atom above another structure of this formula, one from our own calculations in space group Pc."]}, "run_times": {"this_property": ["Our DFT code, r²SCAN single point (8 atoms, 108 k-points): 5 s on 4 vCPUs (AMD EPYC).", "Our DFT code, HSE06 single point with band energies (8 atoms, 4×4×4 k-mesh, bands at 2 k-points): 15 s on 16 vCPUs (AMD EPYC).", "Our DFT code, r²SCAN single point with band energies (8 atoms, 6×6×6 k-mesh, bands at 4 k-points): 7 s on 4 vCPUs (AMD EPYC).", "Our DFT code, r²SCAN DFPT Γ-point phonons, permittivity and Born charges with their ground state (8 atoms, 108 k-points, further k-points of its own for the field's response): 13 s on 16 vCPUs (AMD EPYC).", "pydefect, finite-size charge corrections, 23 runs: 2 s each on 4 vCPUs (Intel Xeon), summing to 46 s.", "Its runs, timed or not, include those on the perfect crystal, and any on an element, but not those behind its hull of competing phases."]}}